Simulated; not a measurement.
{"formula": "SrAl2As2O7", "space_group": "R32", "property": "band gap", "method": {"name": "HSE06, without phonons or spin–orbit coupling, but for the values that name the coupling", "program": "dft"}, "notes": ["HSE06's band edges were sought on its k-mesh, at points where the ground state's bands lie at or near their edges, and where its own levels pointed to a narrower gap. So a place that symmetry doesn't fix is usually taken from those bands, and is only rough.", "Coordinates of k are in the reciprocal axes of the conventional cell."], "values": {"band_gap_eV": 5.62, "gap_type": "indirect", "valence_top_at": "Γ", "conduction_bottom_at": "near k = (0.31, 0.35, 1)", "least_direct_gap_eV": 5.71, "least_direct_gap_at": "near k = (0.29, 0.33, 1.13)", "band_gap_with_spin_orbit_eV": 5.62}, "structure": {"cell": {"a": 5.2, "c": 23.623}, "sites": [["Sr", "3a", 0, 0, 0], ["Al", "6c", 0, 0, 0.4283], ["As", "6c", 0, 0, 0.2284], ["O", "3b", 0, 0, 0.5], ["O", "18f", 0.0123, 0.4052, 0.9334]], "relaxed_in": "r²SCAN", "starting_structure": "a calculated one from the Open Quantum Materials Database"}, "ground_state": {"method": "r²SCAN", "program": "dft", "energy_above_hull_meV_per_atom": 1, "band_gap_eV": 4.78, "magnetic_order": "none"}, "notes_on_the_results": {"notes": ["Spin–orbit coupling doesn't change the gap in r²SCAN on this structure, and so is taken not to change HSE06's."], "on_the_method": {"known_error": "In our tests on crystals other than halides to which it gave 4 to 6 eV, HSE06 missed 14 measured band gaps by 0.4 eV on average, nearly always too narrow, and 28 edges of absorption by as much, either way."}}, "run_times": {"this_property": ["HSE06 single point with band energies (12 atoms, 36 k-points, bands at 5 k-points): 19 s on 16 vCPUs (AMD EPYC).", "r²SCAN+SOC single point with band energies (12 atoms, 49 k-points, with a search for the band edges over many further k-points): 19 s on 16 vCPUs (AMD EPYC).", "Together these used 10 vCPU-minutes.", "Of these, the runs added for a study of the band edges with spin–orbit coupling (methods run: r²SCAN+SOC) used 5.1 vCPU-minutes.", "A calculation may also rest on runs that weren't added for it."]}}